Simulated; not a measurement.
{"series": "Core levels after adsorption of the compounds MF4 on β-Si₃N₄(0001) with 6.0 NH₂ and 6.0 NH per nm²", "what_changes": "the central atom M", "about": "These values are gathered from the members' own records, and the series may have further members that aren't given here. A pair of members is compared in the methods that have both. The methods disagree on it if two put it in opposite orders, each by more than any stated margin, and it's otherwise too close to tell if one is within that margin. Signs are counted likewise. A percentage is null where the mean size is within the margin. Agreement between methods doesn't show that they're right.", "quantities": [{"quantity": "shift of the named atom's line from the free molecule's, in eV", "methods_and_checks": ["Plane-wave PAW DFT in VASP 6.6.1, as the difference of total energies with and without a core hole, corrected on a surface for the hole's periodic images. Each functional takes the same structure, which r²SCAN+rVV10 in our DFT code relaxed, mostly from a learned potential's proposal. Each element's binding energies are tied to one measured line, so the functionals' agreement on their size shows little, and it's their changes between members that test them. The runs have a frozen core, and on our test molecules r²SCAN's 2p shifts of Al, Si, P and S were on average 6 to 7% larger than all-electron PySCF's, by up to 0.6 eV, and some metals' were off by as large a share or more. A small shift whose initial- and final-state parts nearly cancel can be off by a larger one. A member with unlike atoms of an element gives the sort that its note names. Unless the quantity names an element, that atom can be of another element from one member to the next, as the one that binds comes first. Outside metals each face has its own zero, its vacuum level, so a change of binding energy between faces includes that of their potentials, and spectra wouldn't show it as it stands. Members can differ in their site and coverage, and their own records have the known errors."], "members": [{"member": "SiF4", "note": "2p3/2 of Si in SiF4, bonded to 4 F, and to N of the surface; counted from free SiF4's Si bonded to 4 F; its sort is unchecked against measurements", "r²SCAN": -4.13, "HSE06": -4.18, "PBEsol": -4.18}, {"member": "HfF4", "note": "4f7/2 of Hf in HfF4, bonded to 4 F, and to N of the surface; counted from free HfF4's Hf bonded to 4 F; its own record has a doubt; its sort is unchecked against measurements. Its energy was slow to settle, probably as electrons drifted into a level that the hole pulls down, so every functional's value may include some or all of that transfer.", "r²SCAN": -3.59, "HSE06": -3.62, "PBEsol": -3.65}], "agreement": {"margin": 0.1, "all methods": {"on_each_member's_sign": {"agree": 2, "disagree": 0}, "on_each_pair's_order": {"agree": 1, "disagree": 0}}, "HSE06 against r²SCAN": {"on_each_member's_sign": {"agree": 2, "disagree": 0}, "on_each_pair's_order": {"agree": 1, "disagree": 0}, "mean_difference": -0.04, "mean_absolute_difference_as_percent_of_the_mean_size": 1.0, "mean_absolute_difference_in_changes_between_members_as_percent_of_their_mean_size": 3.7}, "PBEsol against r²SCAN": {"on_each_member's_sign": {"agree": 2, "disagree": 0}, "on_each_pair's_order": {"agree": 1, "disagree": 0}, "mean_difference": -0.055, "mean_absolute_difference_as_percent_of_the_mean_size": 1.4, "mean_absolute_difference_in_changes_between_members_as_percent_of_their_mean_size": 1.9}}}, {"quantity": "F 1s binding energy from the clean face's vacuum level, in eV", "methods_and_checks": ["Plane-wave PAW DFT in VASP 6.6.1, as the difference of total energies with and without a core hole, corrected on a surface for the hole's periodic images. Each functional takes the same structure, which r²SCAN+rVV10 in our DFT code relaxed, mostly from a learned potential's proposal. Each element's binding energies are tied to one measured line, so the functionals' agreement on their size shows little, and it's their changes between members that test them. The runs have a frozen core, and on our test molecules r²SCAN's 2p shifts of Al, Si, P and S were on average 6 to 7% larger than all-electron PySCF's, by up to 0.6 eV, and some metals' were off by as large a share or more. A small shift whose initial- and final-state parts nearly cancel can be off by a larger one. A member with unlike atoms of an element gives the sort that its note names. Unless the quantity names an element, that atom can be of another element from one member to the next, as the one that binds comes first. Outside metals each face has its own zero, its vacuum level, so a change of binding energy between faces includes that of their potentials, and spectra wouldn't show it as it stands. Members can differ in their site and coverage, and their own records have the known errors."], "members": [{"member": "SiF4", "note": "1s of F in SiF4, bonded to Si; the mean of 2 at 689.53 and 2 at 690.47 in r²SCAN; its sort is unchecked against measurements", "r²SCAN": 690.0, "HSE06": 689.92, "PBEsol": 689.95}, {"member": "TiF4", "note": "1s of F in TiF4, bonded to Ti; the mean of 2 at 688.76 and 2 at 689.23 in r²SCAN; its sort is unchecked against measurements", "r²SCAN": 689.0, "HSE06": 689.0, "PBEsol": 688.96}, {"member": "HfF4", "note": "1s of F in HfF4, bonded to Hf; the mean of 2 at 688.81 and 2 at 689.62 in r²SCAN; its sort is unchecked against measurements", "r²SCAN": 689.22, "HSE06": 689.16, "PBEsol": 689.2}], "agreement": {"margin": 0.1, "all methods": {"on_each_member's_sign": {"agree": 3, "disagree": 0}, "on_each_pair's_order": {"agree": 3, "disagree": 0}}, "HSE06 against r²SCAN": {"on_each_member's_sign": {"agree": 3, "disagree": 0}, "on_each_pair's_order": {"agree": 3, "disagree": 0}, "mean_difference": -0.0467, "mean_absolute_difference_as_percent_of_the_mean_size": 0.0, "mean_absolute_difference_in_changes_between_members_as_percent_of_their_mean_size": 8.0}, "PBEsol against r²SCAN": {"on_each_member's_sign": {"agree": 3, "disagree": 0}, "on_each_pair's_order": {"agree": 3, "disagree": 0}, "mean_difference": -0.0367, "mean_absolute_difference_as_percent_of_the_mean_size": 0.0, "mean_absolute_difference_in_changes_between_members_as_percent_of_their_mean_size": 3.0}}}, {"quantity": "shift from the substrate's own line, of a surface atom that the species has changed, in eV", "methods_and_checks": ["Plane-wave PAW DFT in VASP 6.6.1, as the difference of total energies with and without a core hole, corrected on a surface for the hole's periodic images. Each functional takes the same structure, which r²SCAN+rVV10 in our DFT code relaxed, mostly from a learned potential's proposal. Each element's binding energies are tied to one measured line, so the functionals' agreement on their size shows little, and it's their changes between members that test them. The runs have a frozen core, and on our test molecules r²SCAN's 2p shifts of Al, Si, P and S were on average 6 to 7% larger than all-electron PySCF's, by up to 0.6 eV, and some metals' were off by as large a share or more. A small shift whose initial- and final-state parts nearly cancel can be off by a larger one. A member with unlike atoms of an element gives the sort that its note names. Unless the quantity names an element, that atom can be of another element from one member to the next, as the one that binds comes first. Outside metals each face has its own zero, its vacuum level, so a change of binding energy between faces includes that of their potentials, and spectra wouldn't show it as it stands. Members can differ in their site and coverage, and their own records have the known errors."], "members": [{"member": "SiF4", "note": "1s of surface N bonded to 2 H and Si, and to Si of the species; its sort is unchecked against measurements", "r²SCAN": 3.48, "HSE06": 3.52, "PBEsol": 3.26}, {"member": "TiF4", "note": "1s of surface N bonded to 2 H and Si, and to Ti of the species; its sort is unchecked against measurements", "r²SCAN": 2.8, "HSE06": 2.88, "PBEsol": 2.6}, {"member": "HfF4", "note": "1s of surface N bonded to 2 H and Si, and to Hf of the species; its sort is unchecked against measurements", "r²SCAN": 2.81, "HSE06": 2.86, "PBEsol": 2.62}], "agreement": {"margin": 0.1, "all methods": {"on_each_member's_sign": {"agree": 3, "disagree": 0}, "on_each_pair's_order": {"agree": 2, "disagree": 0, "too_close_to_tell": 1}}, "HSE06 against r²SCAN": {"on_each_member's_sign": {"agree": 3, "disagree": 0}, "on_each_pair's_order": {"agree": 2, "disagree": 0, "too_close_to_tell": 1}, "mean_difference": 0.0567, "mean_absolute_difference_as_percent_of_the_mean_size": 1.9, "mean_absolute_difference_in_changes_between_members_as_percent_of_their_mean_size": 5.9}, "PBEsol against r²SCAN": {"on_each_member's_sign": {"agree": 3, "disagree": 0}, "on_each_pair's_order": {"agree": 2, "disagree": 0, "too_close_to_tell": 1}, "mean_difference": -0.203, "mean_absolute_difference_as_percent_of_the_mean_size": 6.7, "mean_absolute_difference_in_changes_between_members_as_percent_of_their_mean_size": 4.4}}}]}